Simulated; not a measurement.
{"material": "amorphous SiO₂/largely crystalline HfO₂ with an oxide layer of 75% Zr and 25% Ge", "family": "dipole layers between amorphous silica and largely crystalline hafnia", "design": {"dopant": "Zr", "codopant": "Ge", "share": 25}, "added_cations_1e14_per_cm2": {"Ge": 1.81, "Zr": 5.44}, "method": "Learned potentials made this structure. NEP89 quenched the two films, and PET-MAD relaxed them, and then, with every mass set to 25 u, melted the middle of the stack at 5000 K, held it at 3200 K for 4.5 ps, cooled it to 1400 K in 9 ps and then to 100 K, and relaxed it. r²SCAN at 500 eV (PAW, Γ point, dipole correction) then relaxed it for up to 12 steps, towards 0.12 eV/Å. Atoms tagged 0 stayed where the potentials put them, and those tagged 2 moved as one body. The undoped stacks' and crystalline oxides' values were calculated beforehand in the DFT code, with the same PAW files. A threshold shift is the vacuum step of a blank, which is the same stack with a layer of HfO₂, less this stack's.", "check_against_measurements": "This method missed its check: for six elements, differences between mean shifts were 0.32 V off, where 0.25 was allowed and predicting no change gives 0.44. That supports a large change's direction, and not its size. The other quantities are unchecked. No measured shift was compared for Ge. No measured shift was compared for Zr.", "limits": "There is no silicon channel, gate metal or fixed charge, and the layer was put at the interface by hand. The potentials have no explicit long-range electrostatics. PET-MAD's energies favour large dipoles more than r²SCAN's do, so it probably exaggerates differences between layers. The slab's free faces can set its gap. The melt's height is fixed by an assumed volume for each oxide, which the added thickness mostly repeats.", "note": "This is one small glass. Its step scatters from glass to glass by 0.6 to 1.2 V, depending on the layer, so only the mean of many is a prediction. A state's shares are as the DFT code divides it among the atoms, and another division would give other shares.", "zero_of_the_shifts": "The blank only adds HfO₂ to HfO₂, which should shift nothing, yet its vacuum step lies 0.26 ± 0.05 V from that of the stack with no layer, for an unknown cause. So the zero of these shifts is unsure by about that much, and those from the blank were mostly more negative than the measured ones. This layer's mean shift is negative from the blank and positive from the stack with no layer, so the calculation doesn't show which way it moves a threshold.", "threshold_shift_of_all_cells_V": {"mean": -0.097, "standard_error": 0.07, "cells": 127, "mean_from_the_stack_with_no_layer": 0.168}, "r2SCAN": {"vacuum_step_hafnia_less_silica_eV": -1.612, "slab_gap_eV": 4.353, "highest_filled_state_shares": {"Si": 0.0, "O": 0.95, "Hf": 0.04, "Zr": 0.0, "Ge": 0.0}, "lowest_empty_state_shares": {"Si": 0.0, "O": 0.39, "Hf": 0.53, "Zr": 0.08, "Ge": 0.0}, "threshold_shift_V": -0.254, "largest_force_left_eV_per_angstrom": 0.095, "dopants": {"Ge": {"effective_coordination_number": 3.95, "oxygen_bond_angstrom": 1.746, "share_of_its_oxygens_on_Si": 0.38, "share_of_its_oxygens_on_Hf": 0.62}, "Zr": {"effective_coordination_number": 4.83, "oxygen_bond_angstrom": 2.05, "share_of_its_oxygens_on_Si": 0.62, "share_of_its_oxygens_on_Hf": 0.46}}, "Si_O_Si_bridges": 36, "oxygens_on_one_Si": 24, "O_O_bonds": 0}, "structure_from_the_learned_potentials": {"cell_angstrom": [10.5, 10.5, 29.0], "elements": "Si O O O O Si O Si O O O O O O O O Si O O O O Si Si O Si Si Si Si O O O O O O O O O Si O O O Si Si O O O Si O Si Si Si Si O O Si O O O O O O O Si Si O O Si Si O Si O O O O O O O Hf O O O O O O Hf Hf Hf Hf Hf Hf Hf O O Hf Hf Hf Hf Hf Hf Hf Hf Hf Hf O O O O O Hf O O O Hf O O Hf O O O O O O O O O O O O O Hf O O Hf O O O O O Hf O O O O O O O Zr O Ge O Zr O Zr Zr O O O Zr Ge O O Zr O O O O O O", "tags": "000001100110010111111111100010001000000110111110011101001001010011111110221112121112121112222121111112212212211121221112221222122211222211122112111111111111111111111111", "positions_angstrom": [[9.438, 1.567, 7.221], [3.667, 6.087, 7.38], [10.252, 8.343, 5.6], [7.912, 2.169, 7.373], [0.241, 3.894, 8.502], [5.567, 10.06, 12.35], [4.521, 9.272, 17.82], [0.986, 3.529, 7.128], [6.335, 0.138, 7.135], [7.92, 7.578, 13.14], [6.823, 10.468, 13.299], [3.45, 8.221, 8.903], [4.907, 9.695, 5.243], [1.59, 2.448, 10.295], [9.073, 8.654, 8.099], [3.072, 4.65, 10.107], [0.607, 9.171, 11.338], [7.831, 3.904, 12.702], [0.55, 5.009, 10.706], [3.488, 7.251, 18.772], [5.193, 0.777, 11.35], [7.15, 7.59, 11.68], [8.494, 2.513, 15.59], [4.335, 9.616, 13.279], [9.946, 4.847, 9.528], [6.342, 1.71, 7.49], [2.511, 9.424, 8.313], [1.383, 8.343, 5.803], [1.47, 5.973, 19.946], [2.467, 2.821, 7.251], [5.47, 8.047, 7.183], [5.261, 2.635, 6.674], [2.3, 2.004, 16.623], [9.355, 0.16, 6.44], [1.267, 4.969, 6.454], [10.402, 2.577, 6.364], [9.43, 6.233, 8.84], [3.481, 10.419, 5.655], [10.253, 1.352, 8.614], [1.906, 10.458, 9.36], [5.264, 6.438, 9.391], [2.72, 5.62, 6.133], [3.924, 2.068, 16.544], [8.681, 4.078, 10.165], [5.842, 1.842, 9.019], [8.434, 1.708, 14.208], [1.836, 3.976, 10.847], [7.583, 8.795, 5.855], [6.082, 9.27, 6.32], [5.936, 2.035, 10.618], [4.452, 9.501, 16.21], [9.33, 7.742, 9.378], [2.229, 6.995, 5.37], [0.234, 0.28, 11.046], [9.071, 9.065, 6.511], [2.196, 9.582, 5.085], [9.838, 2.441, 11.999], [1.453, 8.596, 7.409], [3.56, 4.339, 5.467], [8.168, 7.86, 10.466], [3.37, 10.364, 7.295], [0.202, 8.218, 10.117], [4.518, 7.212, 8.192], [3.714, 2.834, 6.154], [8.284, 4.103, 15.586], [2.058, 3.97, 12.456], [5.777, 2.236, 19.047], [8.47, 3.124, 11.47], [9.913, 4.013, 17.857], [0.863, 1.131, 9.769], [5.392, 3.48, 11.067], [3.457, 1.497, 5.224], [0.276, 9.806, 21.889], [3.78, 2.032, 22.097], [9.325, 5.883, 19.446], [0.378, 2.058, 19.129], [0.807, 3.974, 15.121], [7.279, 0.56, 23.478], [5.524, 3.298, 20.264], [7.275, 9.805, 21.89], [9.916, 1.998, 16.362], [5.464, 5.817, 19.763], [2.951, 5.678, 15.106], [5.527, 6.966, 23.908], [7.249, 4.745, 19.76], [3.778, 0.558, 23.476], [1.292, 5.249, 13.721], [7.411, 9.652, 19.733], [2.577, 6.599, 17.021], [2.027, 8.397, 22.373], [9.028, 3.15, 22.393], [9.026, 4.524, 23.862], [2.029, 1.71, 23.913], [0.184, 7.538, 19.437], [5.528, 8.396, 22.373], [0.661, 0.154, 19.814], [9.016, 2.141, 18.388], [7.728, 5.487, 13.777], [5.702, 7.269, 18.299], [3.355, 5.208, 19.818], [3.635, 9.324, 19.684], [7.276, 5.816, 23.488], [3.777, 5.817, 23.487], [5.549, 8.567, 20.202], [9.026, 6.965, 23.908], [5.526, 9.771, 23.84], [2.048, 8.91, 11.919], [2.025, 4.524, 23.862], [5.528, 3.148, 22.394], [3.639, 6.472, 12.447], [7.246, 8.526, 18.153], [7.575, 1.516, 16.542], [0.277, 5.816, 23.486], [2.82, 4.871, 17.907], [3.775, 4.556, 21.908], [0.278, 0.56, 23.476], [4.555, 2.306, 18.006], [7.241, 5.804, 17.977], [0.508, 6.744, 17.422], [0.276, 4.558, 21.907], [5.527, 4.524, 23.862], [7.278, 4.558, 21.907], [1.859, 8.562, 20.339], [0.278, 2.034, 22.098], [9.03, 9.769, 23.841], [2.026, 6.966, 23.906], [2.595, 0.443, 19.515], [3.777, 7.28, 22.091], [0.276, 7.279, 22.09], [9.028, 8.395, 22.373], [9.14, 9.651, 14.933], [8.939, 3.375, 20.251], [2.029, 3.148, 22.393], [9.028, 1.708, 23.915], [7.277, 7.279, 22.09], [7.279, 2.034, 22.099], [2.173, 3.565, 20.304], [7.116, 3.09, 18.494], [0.332, 4.21, 19.731], [5.53, 1.709, 23.915], [2.028, 9.771, 23.841], [4.784, 6.254, 16.751], [9.052, 8.454, 20.321], [3.772, 9.805, 21.888], [5.928, 9.071, 15.686], [5.846, 5.357, 14.366], [9.736, 7.812, 14.169], [3.276, 8.499, 15.656], [0.989, 2.32, 15.56], [1.232, 7.369, 14.157], [4.72, 5.376, 10.993], [4.394, 0.63, 15.921], [7.34, 10.358, 15.186], [9.863, 0.778, 13.081], [10.033, 9.17, 12.578], [7.519, 1.889, 11.02], [0.361, 9.302, 18.471], [3.094, 8.076, 13.417], [4.595, 5.042, 15.463], [6.124, 0.735, 19.433], [0.891, 1.211, 14.207], [9.087, 5.694, 17.17], [6.589, 6.085, 11.817], [8.634, 6.711, 15.492], [9.879, 5.774, 13.399], [4.45, 3.297, 15.613], [6.025, 8.73, 11.522], [8.914, 0.488, 19.433]]}, "structure_after_r2SCAN": {"cell_angstrom": [10.5, 10.5, 29.0], "elements": "Si O O O O Si O Si O O O O O O O O Si O O O O Si Si O Si Si Si Si O O O O O O O O O Si O O O Si Si O O O Si O Si Si Si Si O O Si O O O O O O O Si Si O O Si Si O Si O O O O O O O Hf O O O O O O Hf Hf Hf Hf Hf Hf Hf O O Hf Hf Hf Hf Hf Hf Hf Hf Hf Hf O O O O O Hf O O O Hf O O Hf O O O O O O O O O O O O O Hf O O Hf O O O O O Hf O O O O O O O Zr O Ge O Zr O Zr Zr O O O Zr Ge O O Zr O O O O O O", "tags": "000001100110010111111111100010001000000110111110011101001001010011111110221112121112121112222121111112212212211121221112221222122211222211122112111111111111111111111111", "positions_angstrom": [[9.438, 1.567, 7.221], [3.667, 6.087, 7.38], [10.252, 8.343, 5.6], [7.912, 2.169, 7.373], [0.241, 3.894, 8.502], [5.468, 10.122, 12.338], [4.364, 9.312, 17.872], [0.986, 3.529, 7.128], [6.335, 0.138, 7.135], [7.855, 7.664, 13.144], [6.701, 10.569, 13.297], [3.45, 8.221, 8.903], [4.907, 9.695, 5.243], [1.562, 2.447, 10.327], [9.073, 8.654, 8.099], [2.977, 4.698, 10.173], [0.554, 9.176, 11.369], [7.801, 4.011, 12.67], [0.456, 4.977, 10.747], [3.281, 7.308, 18.813], [5.071, 0.83, 11.337], [7.086, 7.657, 11.688], [8.378, 2.598, 15.579], [4.258, 9.634, 13.272], [9.908, 4.829, 9.518], [6.342, 1.71, 7.49], [2.511, 9.424, 8.313], [1.383, 8.343, 5.803], [1.264, 6.021, 19.994], [2.467, 2.821, 7.251], [5.47, 8.047, 7.183], [5.261, 2.635, 6.674], [2.137, 2.115, 16.673], [9.355, 0.16, 6.44], [1.267, 4.969, 6.454], [10.402, 2.577, 6.364], [9.43, 6.233, 8.84], [3.481, 10.419, 5.655], [10.253, 1.352, 8.614], [1.901, 10.458, 9.363], [5.245, 6.44, 9.405], [2.72, 5.62, 6.133], [3.757, 2.133, 16.601], [8.622, 4.056, 10.113], [5.827, 1.853, 9.016], [8.36, 1.789, 14.201], [1.762, 3.972, 10.906], [7.583, 8.795, 5.855], [6.082, 9.27, 6.32], [5.855, 2.067, 10.613], [4.322, 9.566, 16.264], [9.29, 7.735, 9.383], [2.229, 6.995, 5.37], [0.211, 0.284, 11.057], [9.071, 9.065, 6.511], [2.196, 9.582, 5.085], [9.756, 2.446, 11.976], [1.453, 8.596, 7.409], [3.56, 4.339, 5.467], [8.097, 7.829, 10.448], [3.37, 10.364, 7.295], [0.137, 8.22, 10.154], [4.518, 7.212, 8.192], [3.714, 2.834, 6.154], [8.175, 4.189, 15.581], [1.958, 3.97, 12.516], [5.572, 2.284, 19.119], [8.398, 3.16, 11.462], [9.697, 4.074, 17.912], [0.854, 1.126, 9.78], [5.315, 3.518, 11.054], [3.457, 1.497, 5.224], [0.056, 9.876, 21.948], [3.56, 2.103, 22.156], [9.107, 5.947, 19.498], [0.158, 2.107, 19.188], [0.654, 4.046, 15.135], [7.059, 0.63, 23.537], [5.307, 3.346, 20.329], [7.055, 9.876, 21.95], [9.778, 2.079, 16.384], [5.268, 5.862, 19.822], [2.828, 5.694, 15.153], [5.307, 7.037, 23.968], [7.061, 4.795, 19.804], [3.558, 0.629, 23.535], [1.194, 5.296, 13.74], [7.209, 9.703, 19.792], [2.402, 6.628, 17.048], [1.807, 8.468, 22.432], [8.808, 3.221, 22.452], [8.806, 4.595, 23.922], [1.809, 1.78, 23.972], [-0.021, 7.578, 19.48], [5.308, 8.467, 22.432], [0.438, 0.183, 19.843], [8.816, 2.198, 18.403], [7.62, 5.569, 13.776], [5.512, 7.309, 18.367], [3.148, 5.26, 19.869], [3.422, 9.367, 19.721], [7.057, 5.887, 23.547], [3.557, 5.887, 23.546], [5.339, 8.62, 20.262], [8.807, 7.036, 23.968], [5.306, 9.841, 23.899], [1.993, 8.875, 11.933], [1.805, 4.595, 23.921], [5.308, 3.219, 22.453], [3.552, 6.462, 12.522], [7.069, 8.538, 18.244], [7.428, 1.628, 16.527], [0.057, 5.886, 23.545], [2.637, 4.923, 17.961], [3.555, 4.627, 21.967], [0.058, 0.63, 23.536], [4.358, 2.357, 18.074], [7.048, 5.83, 18.018], [0.332, 6.768, 17.474], [0.056, 4.628, 21.966], [5.307, 4.595, 23.921], [7.058, 4.629, 21.966], [1.632, 8.63, 20.391], [0.058, 2.105, 22.157], [8.81, 9.84, 23.9], [1.806, 7.036, 23.966], [2.372, 0.47, 19.514], [3.558, 7.351, 22.151], [0.056, 7.35, 22.149], [8.808, 8.466, 22.433], [9.006, 9.737, 14.912], [8.726, 3.43, 20.309], [1.809, 3.219, 22.452], [8.808, 1.779, 23.974], [7.057, 7.35, 22.15], [7.059, 2.105, 22.158], [1.964, 3.622, 20.362], [6.91, 3.12, 18.56], [0.121, 4.254, 19.79], [5.31, 1.78, 23.975], [1.808, 9.842, 23.901], [4.619, 6.288, 16.812], [8.867, 8.538, 20.384], [3.553, 9.875, 21.948], [5.816, 9.188, 15.743], [5.755, 5.394, 14.439], [9.656, 7.875, 14.235], [3.186, 8.54, 15.681], [0.846, 2.394, 15.583], [1.151, 7.414, 14.232], [4.644, 5.408, 11.008], [4.193, 0.686, 15.985], [7.213, 10.462, 15.178], [9.775, 0.811, 13.091], [9.997, 9.196, 12.617], [7.418, 1.928, 11.07], [0.146, 9.333, 18.492], [3.021, 8.092, 13.464], [4.481, 5.082, 15.515], [5.906, 0.78, 19.508], [0.78, 1.282, 14.231], [8.899, 5.757, 17.201], [6.471, 6.173, 11.885], [8.498, 6.798, 15.523], [9.788, 5.866, 13.447], [4.332, 3.34, 15.671], [5.994, 8.824, 11.498], [8.699, 0.528, 19.412]]}, "run_times": ["melt and quench of 2 cells with the learned potential PET-MAD, 64 runs (168 atoms): 2,061 to 4,903 s each on 4 vCPUs (AMD EPYC, Intel Xeon).", "r²SCAN relaxation, 128 runs (168 atoms): 101 to 600 s each on 16 vCPUs (AMD EPYC, Intel Xeon).", "HSE06 single point, 4 runs (168 atoms): 434 to 776 s each on 16 vCPUs (AMD EPYC, Intel Xeon)."]}